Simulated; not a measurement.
{"formula": "V(CO3)2", "space_group": "I-42d", "property": "refractive index and optical absorption", "method": {"name": "r²SCAN+U by independent particles, moved to HSE06's gap, without excitons, local fields, phonons or spin–orbit coupling", "program": "dft", "known_error": "We have no test on magnets, and in our tests on 54 other crystals with direct gaps over 1.2 eV, it missed the refractive index measured below the gap by 3% on average."}, "notes": ["HSE06 can hold up moments and open a false gap in a compound that is really a metal, as many with one d electron or a mixed valence are.", "The onsets share the error of HSE06's gap. In our tests on seven magnetic oxides of Ti or V, HSE06's gap was 0.9 to 2.2 eV wider than the measured one.", "The remaining notes are on the crystal's structure and ground state.", "r²SCAN+U can choose the wrong magnetic order, or give one to a crystal that really has none.", "A U can give moments to a compound with one d electron that really has none, as it does the metal SrVO₃, and VO₂, whose ions really pair."], "caution": "Some of these results are doubtful; see the notes after them.", "values": {"refractive_index_at_long_wavelengths": 1.95, "electronic_permittivity": 3.79, "refractive_index_at_589_nm": 2.06, "refractive_index_at_589_nm_by_polarisation": {"across c": 1.99, "along c": 2.19}, "birefringence_at_long_wavelengths": 0.166, "birefringence_at_589_nm": 0.2, "abbe_number": null, "onset_of_direct_absorption_at_1_per_μm_eV": 2.55, "onset_above_band_gap_eV": 0.22, "onset_of_direct_absorption_at_10_per_μm_eV": 3.61, "direct_absorption_at_589_nm_per_μm": 0, "efficiency_of_an_ideal_solar_cell_0.5_μm_thick_by_direct_absorption_percent": 10.5}, "structure": {"cell": {"a": 9.779, "c": 8.969}, "sites": [["V", "8d", 0.2134, 0.25, 0.125], ["C", "16e", 0.0507, 0.202, 0.8488], ["O", "16e", 0.0673, 0.7009, 0.462], ["O", "16e", 0.0648, 0.2043, 0.9895], ["O", "16e", 0.1554, 0.1961, 0.7626]], "relaxed_in": "r²SCAN+U (U = 1 eV on V)", "starting_structure": "a calculated one from the Alexandria database"}, "ground_state": {"method": "r²SCAN+U", "program": "dft", "energy_above_hull_meV_per_atom": 73, "magnetic_order": "antiferromagnetic"}, "notes_on_the_results": {"notes": ["Every transition is moved up by 1.43 eV, which makes the least direct gap 2.35 eV, as in HSE06. That is also its band gap, to within 0.02 eV.", "The transition across r²SCAN+U's least direct gap, at Γ, is forbidden or nearly so: its Kane energy 2|p|²/m is under 0.01 eV. The first transition at that point whose mean Kane energy is 1 eV or more lies 2.46 eV higher.", "Some polarisation reaches 1 per μm at 2.47 eV, and at 2.61 eV all of them do, a spread of 0.13 eV. By axis, it is first reached at 2.55 eV across c and 2.56 eV along c.", "Up to 9 eV, the mean ε₂, smoothed by 0.1 eV, has 5 peaks, of which the lowest in energy and the most prominent are 0.59 at 2.9 eV, 3.1 at 3.9 eV, 4.1 at 4.6 eV and 3.9 at 6.9 eV.", "The mean index rises by 0.1312 from 656 to 486 nm, for an Abbe number of 8.1, which doesn't count, since the crystal absorbs at or near those wavelengths.", "Sunlight (AM1.5G) offers 8.4 mA/cm² above the band gap of 2.34 eV, of which a film 500 nm thick on a mirror, with no reflection at its front, absorbs 5.6. With only the radiative loss of a perfect absorber with that gap, a film's efficiency would be 10.5%. That is as uncertain as the absorption near the edge.", "The shift exceeds the gap that it corrects, so the strength of the absorption near the edge is uncertain. Where that absorption is strong, the index is uncertain too, even at long wavelengths. In a magnet one shift for all transitions is crude, and those within an ion's own shell, which colour many such crystals, are missing.", "The order of its spins splits polarisations that the given structure makes alike, so the spread of the onsets is unsure, and the birefringence may owe something to that order.", "The remaining notes are on the crystal's structure and ground state.", "Another structure of this formula, one from the Materials Project in space group P2_1/c, lies 20 meV per atom below the crystal."]}, "run_times": {"this_property": ["HSE06 single point with band energies (36 atoms, 3×3×3 k-mesh, bands at 5 k-points, spin-polarised): 5.8 min on 16 vCPUs (Intel Xeon).", "r²SCAN+U single point with independent-particle optics (36 atoms, 5×5×5 k-mesh, 231 bands, k·p interpolation between the k-points, spin-polarised): 5.0 min on 16 vCPUs (Intel Xeon).", "r²SCAN+U single point with independent-particle optics (36 atoms, 5×5×5 k-mesh, 1 k-point for the optics, 65 empty bands, spin-polarised): 86 s on 16 vCPUs (AMD EPYC).", "Together these used 3.3 vCPU-hours."]}}